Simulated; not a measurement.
{"material": "amorphous Hf₅₃Al₄₇ oxide", "family": "amorphous high-κ oxides", "design": {"base": "Hf", "second": "Al", "second_percent": 47, "third": null, "third_percent": 0, "fourth": null, "fourth_percent": 0, "nitrogen": 0}, "nominal_atomic_percent": {"Al": 17.0, "Hf": 19.17, "O": 63.83}, "method": "One cell of this glass, which learned potentials quenched from the melt and DFT then relaxed. One cell's values scatter about the glass's. Springs kept the hot anions from pairing. So fast a quench leaves more disorder than a real glass has, and the composition may really crystallise or unmix. VASP then calculated the cells in r²SCAN+rVV10 at one k-point, without spin. A cell counts as relaxed if no force is over 0.15 eV/Å. A learned potential proposes how the ions follow a strain or a field, and directions in which it slides are pinned. That can leave one cell's modulus a fifth too high. The moduli are Voigt's averages, an upper bound. Neighbours are counted within 1.32 times the cation's usual distance to its three nearest anions, and their means are over the cations. The mean bond length averages each kind of bond's median. The formation energy is from the elements' crystals and molecules, whose runs had their own cutoff and k-meshes, with no correction. The electrons' responses are plain r²SCAN's. The spectrum is of independent electrons on a finer mesh, with the empty bands raised by HSE06's shift. Tauc's line is fitted where α is 30,000 to 200,000 per cm, and no gap is given where it ends well below the cells' lowest transitions. The index is at 633 nm, from ε∞ in a finite field, with that spectrum's dispersion.", "check_against_measurements": {"summary": "Against measurements on dense films and bulk glasses of oxides and oxynitrides, this method's mean error, and its root-mean-square error in a change, were: density 1% low and 5% (45 cases); Young's modulus 18% low and 21% (29 cases); index 1% high and 3% (34 cases); dielectric constant κ 3% low and 37% (76 cases); Tauc gap 13% low and 23% (31 cases, and 1 with no value). Over amorphous materials of all sorts, they were 1% high and 2% for 50 bond lengths, and 1% high and 13% for 53 coordination numbers. No formation energy or thermal conductivity was compared.", "properties": {"density": {"bar": "met", "least_change_taken_as_resolved": "12%"}, "Young's modulus": {"bar": "missed, with an error in a change of 21% (23% among films), against a bar of 11% and 64% for predicting no change", "least_change_taken_as_resolved": "26%"}, "refractive index": {"bar": "missed, with an error in a change of 4.1% among films, against a bar of 3.5% and 19% for predicting no change", "least_change_taken_as_resolved": "7%"}, "dielectric constant κ": {"bar": "missed, with an error in a change of 37% (45% among films), against a bar of 15% and 90% for predicting no change", "least_change_taken_as_resolved": "57%"}, "Tauc gap": {"bar": "missed, with an error in a change of 23%, against a bar of 9% and 39% for predicting no change", "least_change_taken_as_resolved": "26%"}, "mean bond length": {"bar": "missed, with an error in a change of 2.7% among films, against a bar of 2% and 22% for predicting no change", "least_change_taken_as_resolved": "4%"}, "mean coordination number": {"bar": "missed, with an error in a change of 13% (15% among films), against a bar of 10% and 69% for predicting no change", "least_change_taken_as_resolved": "17%"}}}, "atoms_in_the_cell": {"Al": 18, "Hf": 19, "O": 65}, "density_g_per_cm3": 7.209, "youngs_modulus_gpa": 163.035, "mean_coordination": 5.676, "mean_bond_length_angstrom": 1.989, "formation_energy_ev_per_atom": -3.513, "static_dielectric_constant": 18.272, "refractive_index": 1.956, "tauc_gap_ev": 5.752, "bulk_modulus_gpa": 151.465, "shear_modulus_gpa": 61.728, "electronic_dielectric_constant": 3.735, "hse06_gap_between_levels_at_gamma_ev": 5.399, "failures": [], "structure_from_the_learned_potential": {"cubic_cell_side_angstrom": 10.446, "positions_angstrom": {"Al": [[5.839, 8.529, 9.327], [1.592, 9.314, 3.297], [8.725, 1.522, 2.949], [3.071, 10.005, 5.734], [0.704, 6.372, 4.372], [10.166, 5.89, 7.171], [5.813, 9.382, 6.712], [2.72, 4.889, 1.143], [6.825, 3.399, 1.415], [2.466, 5.57, 8.734], [0.54, 8.576, 6.951], [8.237, 9.078, 4.757], [8.639, 8.732, 8.453], [0.633, 7.243, 9.916], [6.335, 4.416, 4.444], [3.661, 7.858, 7.674], [10.068, 3.452, 4.832], [5.741, 6.016, 1.739]], "Hf": [[6.8, 6.453, 6.637], [6.721, 8.784, 1.824], [2.506, 2.006, 3.266], [9.494, 7.346, 2.168], [7.913, 3.398, 7.225], [10.175, 3.872, 1.642], [10.411, 0.752, 5.72], [5.67, 0.823, 3.663], [0.36, 2.826, 8.675], [4.653, 0.822, 0.62], [4.735, 2.15, 6.233], [5.108, 3.662, 9.175], [2.606, 0.345, 8.69], [2.673, 4.607, 6.03], [4.131, 7.153, 4.126], [10.389, 10.421, 0.622], [7.361, 0.914, 9.201], [7.851, 5.839, 10.018], [3.149, 7.883, 0.845]], "O": [[6.273, 10.069, 10.418], [7.14, 9.751, 7.936], [8.781, 2.234, 8.731], [0.44, 4.822, 5.541], [3.399, 3.148, 4.892], [0.819, 6.117, 8.555], [9.467, 9.445, 6.376], [0.41, 7.127, 6.018], [2.968, 7.36, 9.294], [3.278, 9.893, 0.035], [0.953, 8.618, 0.694], [7.492, 7.819, 9.546], [2.476, 6.008, 4.464], [5.706, 7.392, 2.984], [10.409, 8.44, 8.632], [3.422, 4.578, 9.922], [9.132, 3.207, 3.406], [0.608, 3.792, 10.336], [9.528, 4.381, 7.882], [7.066, 1.827, 2.41], [8.609, 6.827, 7.509], [3.068, 8.429, 2.902], [5.085, 10.023, 2.151], [4.392, 3.854, 7.258], [6.939, 8.289, 5.836], [9.141, 0.283, 4.15], [9.725, 1.69, 1.503], [4.609, 9.45, 8.207], [6.819, 4.839, 8.319], [1.761, 6.297, 0.695], [3.928, 5.942, 1.957], [7.64, 4.752, 5.655], [4.166, 8.537, 5.733], [6.045, 2.713, 4.783], [5.189, 7.778, 0.431], [10.322, 5.514, 2.922], [1.827, 3.912, 7.739], [1.924, 3.643, 2.162], [4.281, 2.03, 2.187], [5.322, 5.735, 5.156], [3.905, 1.82, 9.368], [8.358, 4.109, 0.783], [3.332, 0.901, 6.86], [6.301, 2.186, 7.792], [8.526, 7.603, 3.856], [6.969, 9.745, 3.625], [7.448, 6.729, 1.422], [1.483, 0.375, 2.4], [1.447, 9.853, 5.022], [9.639, 6.486, 0.211], [5.473, 7.294, 7.891], [0.588, 7.905, 3.384], [2.229, 9.078, 7.322], [3.688, 0.608, 4.346], [5.807, 0.397, 5.747], [0.865, 1.12, 7.464], [1.11, 1.098, 9.879], [9.208, 2.416, 5.997], [5.992, 4.874, 0.279], [3.139, 6.198, 7.147], [8.962, 10.23, 9.614], [8.802, 9.223, 1.605], [0.897, 2.222, 4.569], [6.306, 4.547, 2.72], [6.209, 2.316, 0.005]]}}, "structure_relaxed_by_dft": {"cubic_cell_side_angstrom": 10.424, "positions_angstrom": {"Al": [[5.836, 8.508, 9.315], [1.588, 9.299, 3.309], [8.701, 1.511, 2.933], [3.067, 9.978, 5.726], [0.697, 6.358, 4.369], [10.142, 5.87, 7.154], [5.799, 9.353, 6.695], [2.704, 4.877, 1.153], [6.813, 3.397, 1.397], [2.453, 5.537, 8.708], [0.546, 8.567, 6.927], [8.221, 9.062, 4.738], [8.633, 8.731, 8.423], [0.656, 7.23, 9.88], [6.343, 4.406, 4.422], [3.653, 7.837, 7.67], [10.03, 3.46, 4.815], [5.736, 6.016, 1.712]], "Hf": [[6.777, 6.43, 6.618], [6.723, 8.76, 1.83], [2.498, 2.008, 3.271], [9.497, 7.332, 2.136], [7.886, 3.39, 7.211], [10.146, 3.861, 1.633], [10.377, 0.762, 5.711], [5.65, 0.827, 3.658], [0.35, 2.808, 8.66], [4.648, 0.816, 0.627], [4.728, 2.146, 6.227], [5.088, 3.653, 9.155], [2.61, 0.335, 8.673], [2.668, 4.594, 6.016], [4.125, 7.126, 4.108], [10.375, 10.4, 0.633], [7.34, 0.909, 9.176], [7.851, 5.831, 9.962], [3.142, 7.869, 0.856]], "O": [[6.262, 10.042, 10.4], [7.121, 9.731, 7.915], [8.752, 2.234, 8.708], [0.428, 4.814, 5.546], [3.39, 3.129, 4.876], [0.818, 6.096, 8.526], [9.429, 9.428, 6.377], [0.39, 7.12, 6.0], [2.935, 7.347, 9.283], [3.268, 9.861, 0.045], [0.947, 8.593, 0.704], [7.494, 7.823, 9.535], [2.465, 5.987, 4.458], [5.705, 7.37, 2.977], [10.399, 8.424, 8.61], [3.409, 4.568, 9.907], [9.092, 3.198, 3.395], [0.628, 3.773, 10.314], [9.485, 4.38, 7.891], [7.047, 1.821, 2.386], [8.579, 6.802, 7.515], [3.063, 8.416, 2.911], [5.074, 9.991, 2.147], [4.367, 3.852, 7.245], [6.928, 8.267, 5.816], [9.133, 0.276, 4.132], [9.703, 1.703, 1.489], [4.597, 9.432, 8.2], [6.781, 4.834, 8.278], [1.752, 6.285, 0.714], [3.923, 5.925, 1.969], [7.649, 4.751, 5.628], [4.166, 8.512, 5.723], [6.044, 2.711, 4.779], [5.185, 7.74, 0.434], [10.29, 5.497, 2.932], [1.808, 3.898, 7.72], [1.908, 3.635, 2.166], [4.27, 2.027, 2.188], [5.306, 5.703, 5.15], [3.9, 1.808, 9.344], [8.34, 4.1, 0.752], [3.327, 0.896, 6.842], [6.274, 2.181, 7.778], [8.485, 7.602, 3.803], [6.956, 9.742, 3.618], [7.449, 6.71, 1.399], [1.464, 0.375, 2.407], [1.432, 9.822, 5.035], [9.637, 6.457, 0.196], [5.466, 7.286, 7.883], [0.59, 7.886, 3.383], [2.236, 9.049, 7.303], [3.665, 0.59, 4.329], [5.786, 0.393, 5.737], [0.871, 1.108, 7.45], [1.116, 1.095, 9.861], [9.187, 2.418, 5.99], [5.977, 4.867, 0.26], [3.138, 6.186, 7.136], [8.953, 10.225, 9.583], [8.799, 9.22, 1.593], [0.881, 2.225, 4.555], [6.297, 4.542, 2.699], [6.193, 2.31, 0.005]]}}, "run_times": ["melt and quench on the learned potential PET-MAD-S 1.6 (with VASP's single points, to correct its pressure), 2 runs (97 atoms): 6,500 to 6,639 s each on 4 vCPUs (AMD EPYC).", "r²SCAN+rVV10 relaxation in VASP, 6 runs (97 to 102 atoms): 228 to 527 s each on 16 vCPUs (AMD EPYC, Intel Xeon).", "r²SCAN response to a field in VASP, 4 runs (97 to 102 atoms): 743 to 1,150 s each on 16 vCPUs (AMD EPYC, Intel Xeon).", "r²SCAN+rVV10 force constants in VASP, 4 runs (97 to 102 atoms): 495 to 874 s each on 16 vCPUs (AMD EPYC).", "r²SCAN+rVV10 elastic constants in VASP, 6 runs (97 to 102 atoms): 650 to 1,090 s each on 16 vCPUs (AMD EPYC, Intel Xeon).", "HSE06 levels in VASP, 4 runs (97 to 102 atoms): 140 to 230 s each on 16 vCPUs (AMD EPYC, Intel Xeon).", "r²SCAN optical spectrum in VASP, 4 runs (97 to 102 atoms): 379 to 470 s each on 16 vCPUs (AMD EPYC, Intel Xeon).", "melt and quench on the learned potential PET-MAD-S 1.6, 4 runs (97 to 102 atoms): 4,944 to 5,666 s each on 4 vCPUs (AMD EPYC, Intel Xeon)."]}